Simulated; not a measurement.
{"formula": "Tl5I4Br", "space_group": "Immm", "property": "Bader charges", "method": {"name": "r²SCAN+rVV10, with Bader's analysis of the density", "program": "our DFT code", "known_error": "In our tests on over 100 crystals, our DFT code's and VASP's mean charges of an element differed by 0.01 e in the median, and by about 0.3 e at most, in perchlorates, where our DFT code's match a calculation with all the electrons."}, "notes": ["A Bader charge is not an oxidation state: in a salt it's usually smaller, and in an alloy it also counts how the atoms share the space.", "Our own script averages the atoms' charges, and gives any maximum of the density on a bond between two like atoms of a non-metal or metalloid to those atoms.", "The values leave out spin–orbit coupling.", "The remaining notes are on the crystal's structure and ground state.", "Without spin–orbit coupling, the gap in r²SCAN+rVV10 of a halide of Tl or Pb is typically about 10% too narrow.", "With spin–orbit coupling a gap in r²SCAN+rVV10 is usually too narrow, so it needn't be nearer the real one than the gap without."], "values": {"mean_charges_e": {"Tl": 0.6, "I": -0.59, "Br": -0.68}, "mean_basin_volumes_Å3": {"Tl": 33.6, "I": 49.8, "Br": 40.3}}, "structure": {"cell": {"a": 4.879, "b": 6.888, "c": 24.24}, "sites": [["Tl", "2a", 0, 0, 0], ["Tl", "4i", 0, 0, 0.2036], ["Tl", "4i", 0, 0, 0.4084], ["I", "4j", 0.5, 0, 0.1015], ["I", "4j", 0.5, 0, 0.3056], ["Br", "2d", 0.5, 0, 0.5]], "relaxed_in": "r²SCAN+rVV10", "starting_structure": "a calculated one from the Alexandria database"}, "ground_state": {"method": "r²SCAN+rVV10", "program": "our DFT code", "energy_above_hull_meV_per_atom": 27, "magnetic_order": "none"}, "run_times": {"this_property": ["Our DFT code, r²SCAN+rVV10 single point with Bader charges (10 atoms, 96 k-points): 49 s on 4 vCPUs (Intel Xeon)."]}}